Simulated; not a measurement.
{"formula": "BaCa2P2", "space_group": "P-3m1", "property": "surface energy and band edges", "of": {"face": "(0 0 0 1)", "termination": "Ca, with P at 0.81 Å beneath it as cut"}, "method": {"name": "r²SCAN+rVV10 on a slab, with HSE06 for the band edges that are marked so", "program": "dft", "known_error": "In our tests on ten faces, ionisation energies were on average 0.4 eV off in HSE06 and 0.8 in r²SCAN, and up to 1.1 and 1.7 too low (MgO), and seven faces' affinities 0.3 and 0.4 eV off on average, and up to 0.9 and 1.2; the surface energy is untested."}, "notes": ["The cut breaks 10.2 Ca–P (2.96 Å) bonds per nm², for the two new faces together.", "The slab is bare and stoichiometric. A learned potential (PET-OMat) chose its cut and starting positions, from which r²SCAN+rVV10 relaxed it, with its middle held. A reconstruction may have been missed.", "The remaining notes are on the crystal's structure and ground state.", "The gap in r²SCAN+rVV10 is typically 20 to 30% too narrow, by our tests."], "values": {"surface_energy_J_per_m2": 0.68, "ionisation_energy_eV": 3.18, "electron_affinity_eV": 1.42, "ionisation_energy_hse06_eV": 3.31, "electron_affinity_hse06_eV": 1.15, "gap_at_face_eV": 1.76, "tensile_surface_stress_averaged_over_directions_N_per_m": 1.4, "outer_atoms_move_out_from_slab_middle_A": {"Ca": 0.01}}, "structure": {"cell": {"a": 4.752, "c": 7.807}, "sites": [["Ba", "1a", 0, 0, 0], ["Ca", "2d", "1/3", "2/3", 0.3622], ["P", "2d", "1/3", "2/3", 0.7418]], "relaxed_in": "r²SCAN+rVV10", "starting_structure": "a calculated one, made by putting other elements into a structure from the Materials Project or the Crystallography Open Database and relaxing it with the learned potential PET-OMat", "slab": {"atoms": 15, "thickness_A": 23.4, "surface_cell": {"a": 4.75, "b": 4.75, "gamma": 120.0}}}, "ground_state": {"method": "r²SCAN+rVV10", "program": "dft", "energy_above_hull_meV_per_atom": 0, "magnetic_order": "none"}, "run_times": {"this_property": ["The learned potential PET-OMat, first guess at the structure, which DFT may not use (5 atoms): 9 s on 4 vCPUs (Intel Xeon).", "The learned potential PET-OMat, screening and relaxations of candidate slabs, 3 runs (at most 128 atoms): from 24 s (1 face) to 3.3 min (12 faces) on 16 vCPUs (AMD EPYC), summing to 4.3 min.", "r²SCAN+rVV10 relaxation in a fixed cell (20 atoms, 8 k-points, cell with vacuum, 4 steps): 17 s on 16 vCPUs (Intel Xeon).", "r²SCAN+rVV10 relaxation in a fixed cell (10 atoms, 16 k-points, cell with vacuum, 5 steps): 7 s on 4 vCPUs (Intel Xeon 6975P-C).", "r²SCAN+rVV10 single point (20 atoms, 15 k-points, cell with vacuum): 7 s on 16 vCPUs (AMD EPYC).", "r²SCAN+rVV10 single point, 3 runs: from 3 s (5 atoms, 100 k-points) to 6 s (10 atoms, 25 k-points, cell with vacuum) on 4 vCPUs (Intel Xeon 6975P-C), summing to 14 s.", "r²SCAN+rVV10 relaxation in a fixed cell, 4 runs (cell with vacuum): from 8 s (15 atoms, 16 k-points, 2 steps) to 57 s (60 atoms, 6 k-points, 4 steps) on 16 vCPUs (AMD EPYC), summing to 1.9 min.", "r²SCAN+rVV10 single point, 4 runs (cell with vacuum): from 12 s (30 atoms, 15 k-points) to 22 s (60 atoms, 9 k-points) on 16 vCPUs (AMD EPYC), summing to 64 s.", "r²SCAN+rVV10 single point, 4 runs: from 6 s (10 atoms, 9 k-points, cell with vacuum) to 20 s (20 atoms, 9 k-points, cell with vacuum) on 4 vCPUs (AMD EPYC), summing to 62 s.", "r²SCAN+rVV10 single point with band energies, 3 runs (cell with vacuum): from 6 s (15 atoms, 25 k-points, bands at 12 k-points) to 61 s (60 atoms, 9 k-points, bands at 14 k-points) on 16 vCPUs (AMD EPYC), summing to 1.7 min.", "r²SCAN+rVV10 single point with band energies (5 atoms, 75 k-points, bands at 1 k-point): 4 s on 4 vCPUs (AMD EPYC).", "HSE06 single point with band energies (5 atoms, 75 k-points, bands at 3 k-points): 8 s on 16 vCPUs (Intel Xeon).", "HSE06 single point, 3 runs (cell with vacuum): from 8 s (10 atoms, 9 k-points) to 72 s (40 atoms, 4 k-points) on 16 vCPUs (AMD EPYC), summing to 1.8 min.", "Together these used 3.1 vCPU-hours.", "These runs were for 3 cuts of its faces together."]}}